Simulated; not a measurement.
{"formula": "CeB2O4Cl", "space_group": "P-1", "property": "surface energy and band edges", "of": {"face": "(0 1 0)", "termination": "Cl, with Ce at 1.48 Å, O at 2.20 Å and O at 2.74 Å beneath it as cut"}, "method": {"name": "r²SCAN+U (U = 1 eV on Ce) on a slab, with HSE06 for the band edges that are marked so", "program": "dft", "known_error": "Magnets with a gap are untested, and on ten faces of other crystals ionisation energies were on average 0.8 eV too low in r²SCAN and 0.4 eV off in HSE06, and up to 1.7 and 1.1 too low. No slab in those tests had a U."}, "notes": ["The slab was started in the crystal's magnetic order, and no other was tried at the face.", "The band edges are the crystal's own, and leave out the face's states in the gap.", "The moments are sizes, for each element's outermost atoms, however deep those lie. Each is within a sphere whose radius is about 0.4 of its atom's shortest bond, so a change in that bond at the face changes the value by that alone.", "The cut isn't flat, but goes round some atoms.", "The cut breaks 17.5 Ce–O (2.64 to 2.87 Å), 5.8 B–Cl (2.83 Å) and 5.8 Ce–Cl (2.96 Å) bonds per nm², for the two new faces together.", "The slab is bare and stoichiometric. A learned potential (PET-OMat) chose its cut and starting positions, from which r²SCAN+U relaxed it, with its middle held. A reconstruction may have been missed.", "The remaining notes are on the crystal's structure and ground state.", "In our tests on UO₂, CeO₂ and CeF₃, the gap in r²SCAN+U was about 1 to 3 eV too narrow (against the measured gaps in Chen and Kaltsoyannis, J. Phys. Chem. C 126, 11426, 2022; Lukens et al., Chemical Science, 2023; and Itoh et al., Journal of Luminescence, 2009).", "r²SCAN+U can choose the wrong magnetic order, or give one to a crystal that really has none."], "caution": "Some of these results are doubtful; see the notes after them.", "values": {"surface_energy_J_per_m2": 0.66, "ionisation_energy_eV": 5.79, "electron_affinity_eV": 3.83, "ionisation_energy_hse06_eV": 7.03, "electron_affinity_hse06_eV": 2.44, "gap_at_face_eV": 1.85, "filled_surface_states_above_valence_top_eV": 0.1, "tensile_surface_stress_averaged_over_directions_N_per_m": -0.5, "outer_atoms_move_out_from_slab_middle_A": {"Cl": 0.33}, "moment_within_spheres_of_topmost_atoms_μB": {"Ce": 0.92}, "their_moment_within_spheres_in_the_crystal_μB": {"Ce": 0.95}}, "structure": {"cell": {"a": 4.221, "b": 6.601, "c": 8.135, "alpha": 82.23, "beta": 89.12, "gamma": 72.21}, "sites": [["Ce", "2i", 0.2067, 0.0366, 0.2205], ["B", "2i", 0.1691, 0.348, 0.8529], ["B", "2i", 0.4336, 0.4396, 0.1932], ["O", "2i", 0.0956, 0.466, 0.1766], ["O", "2i", 0.1621, 0.1528, 0.9211], ["O", "2i", 0.3689, 0.7615, 0.792], ["O", "2i", 0.4815, 0.3722, 0.8185], ["Cl", "2i", 0.1471, 0.2013, 0.5436]], "relaxed_in": "r²SCAN+U (U = 1 eV on Ce)", "starting_structure": "a measured one from the Crystallography Open Database", "slab": {"atoms": 48, "thickness_A": 18.7, "surface_cell": {"a": 4.22, "b": 8.13, "gamma": 90.9}}}, "ground_state": {"method": "r²SCAN+U", "program": "dft", "energy_above_hull_meV_per_atom": 0, "magnetic_order": "ferromagnetic", "kind_of_order_is_decided_in_this_method": false}, "notes_on_the_results": {"notes": ["Relaxing moves Cl atoms by up to 1.9 Å, so the values are of a face that has rearranged, and may no longer end as it was cut.", "In HSE06 the crystal and the slab may have their open shells in different states, so its band edges are less sure.", "In the slab's middle, the orbitals that have a U started from the crystal's own filling. Near its faces they went on from a thinner slab's, which had started from that too. The free atoms were slightly shaken. Some or all of the outer Ce ions ended in another filling than the crystal's. The outer ions' other fillings weren't searched, and one may lie lower.", "The remaining notes are on the crystal's structure and ground state.", "The magnetic order is undecided, since the lowest states are too close to rank with confidence.", "The gap depends on the order: in r²SCAN+U and on the same k-points, another state, with opposed spins and no net moment, has a gap that is 0.06 eV wider."]}, "run_times": {"this_property": ["The learned potential PET-OMat, first guess at the structure, which DFT may not use (16 atoms): 14 s on 4 vCPUs (AMD EPYC).", "The learned potential PET-OMat, screening and relaxations of candidate slabs, 3 runs (at most 96 atoms): from 2.5 min (1 face) to 16 min (17 faces) on 16 vCPUs (AMD EPYC), summing to 21 min.", "r²SCAN+U relaxation in a fixed cell, 9 runs (spin-polarised): from 1.9 min (16 atoms, 60 k-points, 7 steps) to 11 min (48 atoms, 8 k-points, cell with vacuum, 10 steps) on 16 vCPUs, summing to 56 min.", "r²SCAN+U single point, 12 runs (spin-polarised): from 14 s (16 atoms, 60 k-points) to 3.5 min (48 atoms, 15 k-points, cell with vacuum) on 16 vCPUs, summing to 18 min.", "r²SCAN+U single point with band energies, 3 runs (48 atoms, spin-polarised, cell with vacuum): from 5.3 min (15 k-points, bands at 26 k-points) to 6.8 min (15 k-points, bands at 35 k-points) on 16 vCPUs (AMD EPYC), summing to 18 min.", "r²SCAN+U single point with band energies (16 atoms, 40 k-points, bands at 1 k-point, spin-polarised): 60 s on 4 vCPUs (AMD EPYC).", "HSE06 single point with band energies (16 atoms, 40 k-points, bands at 2 k-points, spin-polarised): 7.0 min on 16 vCPUs (AMD EPYC).", "HSE06 single point, 3 runs (32 atoms, 6 k-points, spin-polarised, cell with vacuum): 24 to 38 min each on 16 vCPUs (AMD EPYC), summing to 88 min.", "HSE06 single point, with its SCF unconverged, 2 runs (32 atoms, 6 k-points, spin-polarised, cell with vacuum): 77 s to 3.8 min each on 16 vCPUs (AMD EPYC).", "Together these used 57 vCPU-hours.", "These runs were for 3 cuts of its faces together."]}}